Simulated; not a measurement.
{"formula": "Mg2HgCdSe4", "space_group": "I-42m", "property": "point defect", "of": {"defect": "Hg vacancy"}, "method": {"name": "r²SCAN+rVV10 supercell at one k-point, searched from several starting structures in PBEsol, corrected for its size, and set against HSE06's band edges", "program": "VASP 6.6.1, with our DFT code for the band edges and the permittivity, and pydefect 0.10.1 for the correction", "known_error": "This sort of defect wasn't checked systematically, but donors' levels deeper than 0.1 eV were 0.4 eV from measured ones on average, and anion vacancies' 0.6 eV, and localised holes were up to 0.8 eV too deep; formation energies were 0.5 eV off for Schottky and Frenkel pairs, nearly all in halides, and a like calculation of neutral oxygen vacancies was 0.8 eV off."}, "notes": ["Charges from +4 to −2 were calculated, in a supercell of 48 atoms whose images lie 11.3 Å apart. There, at one mean-value k-point, away from Γ, VASP relaxed 36 defect structures with PBEsol, and then, with r²SCAN+rVV10, the best at each charge that the defect held. A relaxation stops, often at its first step in the second functional, once it is predicted to gain under 4 meV more in the first or 8 meV in the second, and that gain is counted. One that runs out of steps may have up to 50 meV left. The size correction (after Kumagai and Oba) uses a static permittivity of 9.5 to 10.3 by axis.", "The remaining notes are on the crystal's structure and ground state.", "The gap in r²SCAN+rVV10 is typically 20 to 30% too narrow, by our tests.", "With spin–orbit coupling a gap in r²SCAN+rVV10 is usually too narrow, so it needn't be nearer the real one than the gap without."], "caution": "Some of these results are doubtful; see the notes after them.", "values": {"host_band_gap_eV": 1.98, "stable_charges": [2, -1, -2], "transition_levels": [{"charges": "+2/-1", "above_valence_band_eV": null, "below_conduction_band_eV": null}, {"charges": "-1/-2", "above_valence_band_eV": 1.21, "below_conduction_band_eV": 0.77, "kind": "hole localised at the defect"}], "formation_energy_with_fermi_level_at_valence_band_top_eV": {"+4": 2.23, "+3": 1.68, "+2": 1.43, "0": 2.63, "-1": 2.92, "-2": 4.13}, "formation_energy_with_fermi_level_in_mid_gap_eV": 1.93, "growth_for_these_energies": {"favours_the_defect": "most", "chemical_potentials_from_elements_at_0_K_eV": {"Hg": -0.44}, "in_equilibrium_with": ["the phases into which the crystal would decompose, in its place", "solid HgSe from the Materials Project", "solid MgSe from the Materials Project", "solid MgSe₂ from the Materials Project"]}, "opposite_growth": {"chemical_potentials_from_elements_at_0_K_eV": {"Hg": 0.0}, "in_equilibrium_with": ["the phases into which the crystal would decompose, in its place", "elemental Hg"], "adds_to_formation_energy_eV": 0.44}, "unpaired_electrons": {"+2": 0, "-1": 1, "-2": 0}, "capture_of_a_carrier": {"charge_before": -1, "captures": "electron", "zero_phonon_line_eV": 0.77, "relaxation_energy_eV": 0.48, "mean_phonon_energy_meV": 23, "huang_rhys_factor": 20.9, "classical_barrier_to_nonradiative_capture_eV": 0.04, "emission_peak_if_radiative_eV": null, "emission_width_at_300_K_eV": null}}, "structure": {"cell": {"a": 6.047, "c": 11.946}, "sites": [["Mg", "4d", 0, 0.5, 0.25], ["Hg", "2a", 0, 0, 0], ["Cd", "2b", 0, 0, 0.5], ["Se", "8i", 0.2481, 0.2481, 0.3686]], "relaxed_in": "r²SCAN+rVV10", "starting_structure": "a calculated one from the Alexandria database"}, "ground_state": {"method": "r²SCAN+rVV10", "program": "our DFT code", "energy_above_hull_meV_per_atom": 26, "magnetic_order": "none"}, "notes_on_the_results": {"notes": ["Aligned by the mean electrostatic potential, HSE06's valence-band top lies 0.29 eV below r²SCAN+rVV10's, and its conduction-band bottom 0.20 eV above r²SCAN+rVV10's, whose gap is 1.49 eV with the supercell's settings. These values leave out spin–orbit coupling, which narrows the ground state's gap by 0.11 eV. Unless it is said below, a deep level stays put while those edges move, so its depth changes by that edge's shift.", "The level (+2/−1) isn't settled, since if the localised hole comes out too deep, it comes out too near the valence band. The crossing (+2/−2) doesn't depend on that, and lies 0.67 eV above the valence-band top. At the level (−1/−2) the hole is localised on a single Se (one with 1 Cd and 2 Mg neighbours). Its energy is taken from the orbital that it empties, in the distorted cell with that orbital filled, since r²SCAN would spread it out, and moves with the valence-band top from r²SCAN to HSE06.", "At a charge of −2, its 4 nearest Se (at first 2.67 Å away) move about 0.25 Å inwards. At a charge of +2, one Se atom nearby moves 3.4 Å, into the empty site, and then has 3 Se at 2.54 to 2.60 Å. At a charge of −1 the defect has the localised hole. 73% of its orbital is on one Se. The Se's 2 bonds to Mg, of 2.51 Å, lengthen by 0.10 Å, and its bond to Cd, of 2.59 Å, lengthens by 0.09 Å. The Se moves 0.40 Å relative to those neighbours.", "At a charge of 0 it or the atoms near it can rearrange, but the best such structure that was found misses being stable by 0.21 eV where it comes nearest: its 4 nearest Se (at first 2.67 Å away) move by 0.2 to 0.7 Å inwards, and two Se have formed a bond of 2.43 Å.", "These energies put the crystal 26 meV per atom above its competing phases of other formulas, which is within the functional's error, so it is taken as level with them, which narrows the chemical potentials' range or fixes them.", "At a charge of −1 the defect can capture an electron from the conduction-band bottom, which frees 0.77 eV. The atoms then move, by 5.5 amu^½ Å in mass-weighted distance, and give 0.48 eV to phonons, so the emission peaks at 0.29 eV. Of that relaxation, 0.12 eV is the correction for the cell's size, mostly for the ions' polarisation beyond it. The motion and its forces are only those within the cell. By the forces that set off that motion, the phonons' mean energy is 23 meV, and so the Huang–Rhys factor is 21. That makes the band 0.25 eV wide at half its height in the cold, and 0.38 eV at 300 K. The two states' parabolas cross 0.04 eV up, which is the classical barrier to capture without light. Any error in HSE06's gap passes into these energies. Stiff modes rule the phonons' mean energy, so the Huang–Rhys factor is a lower bound. By these energies so much of what the capture frees goes to phonons that it would hardly give light, so its peak and width are only for information. In our tests in GaN, this method's emission peaks were 0.15 to 0.9 eV too low.", "At a charge of 0 at least one starting structure didn't settle, or rearranged the whole cell, and is left out. At a charge of 0 or above, the vacancy's holes can bond the anions around it in many ways. So further starting structures brought those anions together, or moved one towards the empty site. The most promising new structures, if any, were also relaxed in r²SCAN+rVV10, and count where it finds them clearly lower. A still lower one isn't ruled out.", "These numbers aren't settled, and are only for information. Counted from the valence-band top, the runs put the level (+2/−1) at 0.50 eV.", "The size correction reaches 1.9 eV, so the energy at a charge of +4 is less sure. At a charge of +2 it has in effect become Se on Hg's site beside a vacancy of Se. No barrier to that change was calculated, so a plain vacancy may persist, with other levels. Only the nearest neighbours are listed, so longer bonds may be left out."]}, "run_times": {"this_property": ["Our DFT code, r²SCAN single point, 2 runs (8 atoms): 9 s (75 k-points) and 14 s (200 k-points) on 4 vCPUs (AMD EPYC).", "Our DFT code, r²SCAN single point with band energies, 2 runs (8 atoms, 75 k-points): 8 s (bands at 3 k-points) and 26 s (bands at 49 k-points) on 4 vCPUs (AMD EPYC).", "Our DFT code, HSE06 single point with band energies (8 atoms, 75 k-points, bands at 1 k-point): 48 s on 16 vCPUs (AMD EPYC).", "Our DFT code, r²SCAN single point with band energies (8 atoms, 5×5×5 k-mesh, bands at 4 k-points): 7 s on 4 vCPUs (Intel Xeon 6975P-C).", "Our DFT code, r²SCAN DFPT Γ-point phonons, permittivity and Born charges with their ground state (8 atoms, 75 k-points, 7×7×7 k-mesh for the density and further k-points of its own for the field's response): 2.9 min on 4 vCPUs (Intel Xeon Platinum 8488C).", "pydefect, finite-size charge corrections, 42 runs: 2 to 5 s each on 4 vCPUs, summing to 1.8 min.", "Its runs, timed or not, include those on the perfect crystal, and any on an element, but not those behind its hull of competing phases."]}}